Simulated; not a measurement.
{"formula": "Sc3Mg5", "space_group": "Im-3m", "property": "electric field gradients and quadrupole couplings", "method": {"name": "r²SCAN", "program": "dft", "known_error": "In our tests on 74 crystals, 83 quadrupole couplings of various elements lay typically 10% from the measured ones, and within 25% four times in five, though small ones can be far off."}, "notes": ["The gradients are for atoms at rest. Vzz is the tensor's principal value of largest size. A coupling is the size of eQVzz/h, for the isotope's tabulated quadrupole moment Q (Stone, IAEA, INDC(NDS)-0833, 2021). A site's number counts its element's sites in the structure's order."], "values": {"sites": {"Sc": {"Vzz_1e21_V_per_m2": 2.78, "asymmetry": 0.0, "Vzz_axis": "along ⟨100⟩", "isotope": "45Sc", "quadrupole_coupling_size_MHz": 14.8, "highest_NQR_line_MHz": 3.17}, "Mg1": {"Vzz_1e21_V_per_m2": 0.0}, "Mg2": {"Vzz_1e21_V_per_m2": 0.67, "asymmetry": 0.0, "isotope": "25Mg", "quadrupole_coupling_size_MHz": 3.25, "highest_NQR_line_MHz": 0.974}}}, "structure": {"cell": {"a": 7.176}, "sites": [["Sc", "6b", 0, 0.5, 0.5], ["Mg", "2a", 0, 0, 0], ["Mg", "8c", 0.25, 0.25, 0.25]], "relaxed_in": "r²SCAN", "starting_structure": "a calculated one, made by putting other elements into a structure from the Materials Project or the Crystallography Open Database and relaxing it with the learned potential PET-OMat"}, "ground_state": {"method": "r²SCAN", "program": "dft", "energy_above_hull_meV_per_atom": 1, "magnetic_order": "none"}, "notes_on_the_results": {"notes": ["Among the atoms of Sc, Vzz lies along 3 different directions.", "At Mg2, a coarser mesh of k-points may change the gradient by up to a quarter, or by 0.04 × 10²¹ V/m² where it is small.", "The remaining notes are on the crystal's structure and ground state.", "The crystal's relaxation began in space group I4/mmm with 8 atoms in the primitive cell, and ended within 0.03 Å of the higher symmetry of space group Im-3m."]}, "run_times": {"this_property": ["r²SCAN single point with electric field gradients (8 atoms, 13×13×13 k-mesh): 6 s on 16 vCPUs (AMD EPYC).", "r²SCAN single point with electric field gradients (8 atoms, 10×10×10 k-mesh): 26 s on 4 vCPUs (Intel Xeon).", "Together these used 3.3 vCPU-minutes."]}}